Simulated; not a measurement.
{"formula": "Nd2SiO4Se", "space_group": "Pbcm", "property": "orbital make-up of the electronic states", "method": {"name": "r²SCAN, with Löwdin's projections of the states", "program": "our DFT code", "known_error": "In our tests on 61 crystals, our DFT code and VASP agreed within 0.05 eV on a centre and 1 point on a share nine times in ten, but another choice of orbitals often changes a share by 10 to 60% of itself, and typically moves a centre by 0.1 eV, or by 0.3 for an early metal's d and 0.7 for a metal's p."}, "notes": ["Our DFT code projects the states on free atoms' orbitals, made orthogonal by Löwdin's method, and our own script averages over energy, so counts and shares are approximate.", "A shell's centre is the mean energy of the middle 80% of its filled states, over all its element's atoms, and its marks are the means around their 10% and 90% points. Its count includes its share of the bonds, so a formally empty shell has one too.", "What a shell has below the lowest energy that is counted, as in the 2s bands of N, O and F, is left out, so its count can be short.", "Energies are from the valence-band top, and states are counted down to −12 eV. A shell may have gaps between its marks, so its centre is a mean and needn't be a level. Weight in a distant band can pull a mark far out, and the centre too.", "The shares of the highest filled and the lowest empty state are means over any states that are degenerate with them. Those within 0.3 eV can differ, since a flatter band nearby can outweigh that state.", "The rest of the states lies in shells that aren't named, such as most elements' outer s, or in no orbital, as between the atoms. Most metals' empty p shells aren't projected on, so their neighbours' counts and shares take in part of that weight.", "The d shell of Nd is wide enough to take in part of the neighbours' states, so its weight in the filled states can be too high.", "These states are calculated without spin–orbit coupling, which would split Se 4p.", "The remaining notes are on the crystal's structure and ground state.", "Nd is calculated as trivalent, with its 4f electrons held in the core, so their moment and levels are left out. Its PAW file is pslibrary's, regenerated with an added f projector that was set by agreement with VASP.", "The gap in r²SCAN is usually too narrow, but the 4f levels that are left out, above all Pr's and Tb's, can really lie inside a wide gap, and make the real one narrower still."], "values": {"filled_shells": {"Nd 5d": {"electrons_per_atom": 1.3, "centre_eV": -4.31, "lower_mark_eV": -8.2, "upper_mark_eV": -1.4}, "Si 3p": {"electrons_per_atom": 0.9, "centre_eV": -6.37, "lower_mark_eV": -6.9, "upper_mark_eV": -5.1}, "O 2p": {"electrons_per_atom": 5.0, "centre_eV": -4.76, "lower_mark_eV": -7.1, "upper_mark_eV": -3.2}, "Se 4p": {"electrons_per_atom": 4.8, "centre_eV": -1.48, "lower_mark_eV": -2.9, "upper_mark_eV": -0.5}}, "shares_within_0.3_eV_of_the_valence_band_top_percent": {"Se 4p": 86, "Nd 5d": 9, "O 2p": 3, "the rest": 3}, "shares_within_0.3_eV_of_the_conduction_band_bottom_percent": {"Nd 5d": 81, "O 2p": 4, "Se 4p": 1, "Si 3p": 1, "the rest": 13}, "shares_of_the_highest_filled_state_percent": {"Se 4p": 89, "Nd 5d": 6, "O 2p": 3, "the rest": 2}, "shares_of_the_lowest_empty_state_percent": {"Nd 5d": 86, "O 2p": 4, "Se 4p": 1, "the rest": 10}}, "structure": {"cell": {"a": 6.204, "b": 7.197, "c": 11.054}, "sites": [["Nd", "4c", 0.1079, 0.25, 0], ["Nd", "4d", 0.3718, 0.5352, 0.25], ["Si", "4c", 0.612, 0.25, 0], ["O", "8e", 0.2309, 0.5753, 0.0324], ["O", "8e", 0.4511, 0.2341, 0.6173], ["Se", "4d", 0.0781, 0.8895, 0.25]], "relaxed_in": "r²SCAN", "starting_structure": "a calculated one from the Materials Project"}, "ground_state": {"method": "r²SCAN", "program": "our DFT code", "energy_above_hull_meV_per_atom": 0, "magnetic_order_without_4f_moments": "none"}, "run_times": {"this_property": ["Our DFT code, r²SCAN single point with density of states (32 atoms, 48 k-points, 360-point k-mesh for the density of states): 81 s on 16 vCPUs (AMD EPYC)."]}}